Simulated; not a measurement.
{"formula": "HgGeTeO6", "space_group": "P312", "property": "Bader charges", "method": {"name": "r²SCAN, with Bader's analysis of the density", "program": "our DFT code", "known_error": "In our tests on over 100 crystals, our DFT code's and VASP's mean charges of an element differed by 0.01 e in the median, and by about 0.3 e at most, in perchlorates, where our DFT code's match a calculation with all the electrons."}, "notes": ["A Bader charge is not an oxidation state: in a salt it's usually smaller, and in an alloy it also counts how the atoms share the space.", "Our own script averages the atoms' charges, and gives any maximum of the density on a bond between two like atoms of a non-metal or metalloid to those atoms.", "The values leave out spin–orbit coupling.", "The remaining notes are on the crystal's structure and ground state.", "The gap in r²SCAN is typically 20 to 30% too narrow, by our tests."], "values": {"mean_charges_e": {"Hg": 1.27, "Ge": 2.54, "Te": 3.41, "O": -1.2}, "mean_basin_volumes_Å3": {"Hg": 18.0, "Ge": 6.1, "Te": 8.6, "O": 13.1}}, "structure": {"cell": {"a": 5.08, "c": 4.992}, "sites": [["Hg", "1a", 0, 0, 0], ["Ge", "1d", "1/3", "2/3", 0.5], ["Te", "1f", "2/3", "1/3", 0.5], ["O", "6l", 0.0046, 0.3776, 0.712]], "relaxed_in": "r²SCAN", "starting_structure": "a calculated one, made by putting other elements into a structure from the Materials Project or the Crystallography Open Database and relaxing it with the learned potential PET-OMat"}, "ground_state": {"method": "r²SCAN", "program": "our DFT code", "energy_above_hull_meV_per_atom": 0, "magnetic_order": "none"}, "run_times": {"this_property": ["Our DFT code, r²SCAN single point with Bader charges (9 atoms, 8×8×8 k-mesh): 12 s on 4 vCPUs (AMD EPYC)."]}}